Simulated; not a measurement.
{"formula": "CuInS2", "space_group": "P-4m2", "property": "lattice thermal conductivity", "of": {"temperature_K": 600}, "method": {"name": "the phonons' Boltzmann equation with three-phonon, four-phonon and isotope scattering, and wave-like tunnelling between branches, on forces from r²SCAN", "program": "The DFT code, phono3py 4.13 and FourPhonon 1.3, with our own scripts for the force constants", "known_error": "In our tests near 300 K, some in PBEsol, crystals that were too anharmonic for this method or had imaginary modes came out at 0.3 to 4 times the measured value."}, "notes": ["The crystal is taken as perfectly ordered, and any mixing of its elements on one kind of site, as in a solid solution, would usually lower the conductivity, and greatly if their masses differ widely.", "Wavevectors q are in the reciprocal axes of the conventional cell.", "The remaining notes are on the crystal's structure and ground state.", "r²SCAN puts Cu's and Ag's filled d levels too high, so such a compound's gap is typically 0.6 to 1.1 eV too narrow, and can close."], "caution": "Some of these results are doubtful; see the notes after them.", "values": {"conductivity_W_per_m_K": null}, "structure": {"cell": {"a": 3.932, "c": 5.489}, "sites": [["Cu", "1a", 0, 0, 0], ["In", "1c", 0.5, 0.5, 0.5], ["S", "2g", 0, 0.5, 0.222]], "relaxed_in": "r²SCAN", "starting_structure": "a calculated one from the Open Quantum Materials Database"}, "ground_state": {"method": "r²SCAN", "program": "dft", "energy_above_hull_meV_per_atom": 0, "magnetic_order": "none"}, "notes_on_the_results": {"notes": ["The conductivity isn't settled at 600 K, since in displacements as large as thermal motion's the cubic forces are 30.5% of the harmonic ones, and we trust this perturbation theory only up to 30%. The fitted force constants give no imaginary phonon.", "The solution itself came to 3.69 W/(m K), as a mean over directions. That and the figures below may be far off, and count as no values. In our tests, crystals that were too anharmonic mostly came out at 0.4 to 0.9 times their measured conductivities, but CuI at 4 times. The force constants were fitted to the forces in 128 randomly displaced supercells, with Born charges found by perturbation theory with r²SCAN.", "By direction, the solution came to 3.85 W/(m K) in the plane of a and b, and 3.35 along c.", "The heat capacity is 1.91 MJ/(m³ K). In displacements as large as classical thermal motion's, the cubic forces are 30% of the harmonic ones. The strongest bonds set that figure, which says little of a loosely held atom. Over all the modes, most of which carry little heat, the phonons' widths are on average 4.9% of their frequencies, and would be 2.5% without four-phonon scattering. Four-phonon collisions make 36% of the scattering of those that carry the heat.", "Half of the heat is carried by phonons below 35 cm⁻¹, and nine tenths below 87, in a spectrum that reaches 348 and whose widest gap runs from 151 to 224. Half is carried by free paths of over 69 nm, in modes that hold 0.60% of the heat capacity. Half is carried by phonons that are faster than 2.4 km/s, and half by those that live longer than 27 ps. These medians follow whichever modes still carry the heat, so more scattering can raise them.", "By frequency, in steps of 20 cm⁻¹ from zero, the shares of the heat are 16, 41, 21, 9, 7 and 3%, with 3% above 120. By branch, counted from the lowest at each wavevector, the first 6 carry 34, 31, 21, 3, 9 and 0%, and the other 6 together 2%.", "These are the 8 modes with the largest shares of the heat on this mesh of 3,757 wavevectors, each with its number of equivalent wavevectors, its frequency, speed and lifetime, and their joint share: branch 3 at q = (1/17, 0, 0), ×4, 25 cm⁻¹, 5.0 km/s, 62 ps, 4.2%; branch 3 at q = (1/17, 0, 1/13), ×8, 35 cm⁻¹, 5.0 km/s, 29 ps, 3.4%; branch 2 at q = (1/17, 0, 1/13), ×8, 15 cm⁻¹, 2.3 km/s, 110 ps, 2.7%; branch 3 at q = (0, 0, 1/13), ×2, 21 cm⁻¹, 4.4 km/s, 100 ps, 2.5%; branch 1 at q = (1/17, 0, 1/13), ×8, 14 cm⁻¹, 2.0 km/s, 120 ps, 2.4%; branch 2 at q = (1/17, 0, 0), ×4, 15 cm⁻¹, 2.9 km/s, 100 ps, 2.3%; branch 2 at q = (2/17, 1/17, 1/13), ×16, 30 cm⁻¹, 2.9 km/s, 38 ps, 2.3%; branch 1 at q = (1/17, 0, 0), ×4, 9 cm⁻¹, 1.7 km/s, 270 ps, 2.2%. The modes nearest Γ also stand for the longer waves that the mesh misses, so their shares, and those of the lowest frequencies, depend on the mesh. The four-phonon rates are sampled at random, so the lifetime and share of a mode that is scattered mostly that way can be far off.", "It would be 64% higher without four-phonon scattering, the same with one isotope of each element, and the same by relaxation times. Tunnelling between modes gives 3% of it, or 0.12 W/(m K), which is left out of the shares of the heat above. Tunnelling isn't calculated again for any figure in grains, with one isotope or without four-phonon scattering. Our own correction for the longest sound waves, which phono3py's mesh samples poorly, gives 12% of the conductivity. In grains of 100 nm, whose walls scatter every phonon, it is 2.21 W/(m K), or 60% as much.", "At 600 K its phonons are strongly damped. Heat then also shifts their frequencies, which is left out, and can change the value by a third or more.", "A separate calculation of its harmonic spectrum, by frozen waves, found no imaginary mode at its own wavevectors."]}, "run_times": {"this_property": ["Drawing of randomly displaced supercells: 1 s on 4 vCPUs (Intel Xeon).", "r²SCAN single point, 120 runs: from 9 s (16 atoms, 18 k-points) to 80 s (32 atoms, 12 k-points) on 4 vCPUs, summing to 67 min.", "r²SCAN single point, 12 runs: from 11 s (28 atoms, 18 k-points) to 40 s (32 atoms, 3×3×3 k-mesh) on 16 vCPUs, summing to 4.7 min.", "r²SCAN DFPT permittivity and Born charges with their ground state (4 atoms, 490 k-points, 3,072-point k-mesh for the field's response in a reduced basis): 2.5 min on 4 vCPUs (AMD EPYC).", "phono3py and FourPhonon, phonon Boltzmann transport with three-phonon scattering and randomly sampled four-phonon processes, after a fit of force constants to given forces (4 atoms, 3,757 three-phonon q-points): 2.3 min on 16 vCPUs (AMD EPYC).", "Together these used 6.5 vCPU-hours."]}}